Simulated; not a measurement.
{"formula": "LaGdO3", "space_group": "Pnma", "property": "infrared spectrum", "method": {"name": "r²SCAN, from the harmonic vibrations at Γ and the Born charges, with those charges from Berry phases, and with the electronic permittivity in HSE06", "program": "dft", "known_error": "In our tests of r²SCAN on 200 measured infrared and Raman lines of 41 crystals, half of the frequencies were within 1.6% and nine in ten within 7%, soft ones worst, but no intensity was compared with a measurement; none of those tests was on a magnet."}, "notes": ["By symmetry, the optical modes are 7Ag + 5B1g + 7B2g + 5B3g, seen in Raman spectra alone; 9B1u + 7B2u + 9B3u, seen in infrared spectra alone; and 8Au, seen in neither.", "Only a few kinds of bond are examined in naming a mode's motion, so it may also stretch others.", "The lines are at their harmonic, transverse frequencies, and a negative one is imaginary. Stability away from Γ wasn't calculated. Intensities are areas, averaged over directions and for a mole of the formula as it's written. A relative one has the largest as 100, and is null where symmetry forbids the line. Brackets give the direction of the field that is absorbed. Only the main shares of the kinetic energy are given.", "The remaining notes are on the crystal's structure and ground state.", "The gap in r²SCAN is typically 20 to 30% too narrow, by our tests.", "r²SCAN can choose the wrong magnetic order, or give one to a crystal that really has none."], "caution": "Some of these results are doubtful; see the notes after them.", "structure": {"cell": {"a": 6.151, "b": 8.641, "c": 5.938}, "sites": [["La", "4c", 0.0491, 0.25, 0.484], ["Gd", "4a", 0, 0, 0], ["O", "4c", 0.4336, 0.25, 0.6365], ["O", "8d", 0.1914, 0.5727, 0.6894]], "relaxed_in": "r²SCAN", "starting_structure": "a guess, made by putting other elements into another crystal's structure, and relaxing or resizing it with learned potentials"}, "values": {"infrared_active_lines": 25, "strongest_line_cm-1": 291, "its_intensity_km_per_mol": 882, "total_intensity_km_per_mol": 4825, "highest_polar_longitudinal_frequency_cm-1": 607, "lines": [{"frequency_cm-1": -14, "symmetry": "B2u (∥ b)", "relative_intensity": 30, "raman_active": false, "kinetic_energy": "O 72%", "motion": "stretches La–O"}, {"frequency_cm-1": 53, "symmetry": "Au", "relative_intensity": null, "raman_active": false, "kinetic_energy": "O 57%, Gd 31%"}, {"frequency_cm-1": 57, "symmetry": "B3u (∥ a)", "relative_intensity": 5, "raman_active": false, "kinetic_energy": "La 50%, Gd 35%"}, {"frequency_cm-1": 75, "symmetry": "B1u (∥ c)", "relative_intensity": 7, "raman_active": false, "kinetic_energy": "La 58%, Gd 33%"}, {"frequency_cm-1": 75, "symmetry": "B3g", "relative_intensity": null, "raman_active": true, "kinetic_energy": "La 74%, O 26%"}, {"frequency_cm-1": 86, "symmetry": "B1g", "relative_intensity": null, "raman_active": true, "kinetic_energy": "O 55%, La 45%"}, {"frequency_cm-1": 93, "symmetry": "Ag", "relative_intensity": null, "raman_active": true, "kinetic_energy": "La 73%, O 27%", "motion": "stretches La–O"}, {"frequency_cm-1": 101, "symmetry": "Au", "relative_intensity": null, "raman_active": false, "kinetic_energy": "Gd 80%, La 17%"}, {"frequency_cm-1": 106, "symmetry": "B2u (∥ b)", "relative_intensity": 3, "raman_active": false, "kinetic_energy": "Gd 80%"}, {"frequency_cm-1": 110, "symmetry": "B2g", "relative_intensity": null, "raman_active": true, "kinetic_energy": "La 98%"}, {"frequency_cm-1": 110, "symmetry": "Ag", "relative_intensity": null, "raman_active": true, "kinetic_energy": "La 81%, O 19%"}, {"frequency_cm-1": 113, "symmetry": "Au", "relative_intensity": null, "raman_active": false, "kinetic_energy": "La 66%, O 18%, Gd 16%"}, {"frequency_cm-1": 116, "symmetry": "B1u (∥ c)", "relative_intensity": 31, "raman_active": false, "kinetic_energy": "O 36%, Gd 33%, La 31%", "motion": "stretches La–O"}, {"frequency_cm-1": 128, "symmetry": "B3u (∥ a)", "relative_intensity": 20, "raman_active": false, "kinetic_energy": "Gd 42%, O 31%, La 26%"}, {"frequency_cm-1": 133, "symmetry": "Au", "relative_intensity": null, "raman_active": false, "kinetic_energy": "Gd 67%, O 31%"}, {"frequency_cm-1": 142, "symmetry": "B3u (∥ a)", "relative_intensity": 0, "raman_active": false, "kinetic_energy": "Gd 66%, La 29%"}, {"frequency_cm-1": 145, "symmetry": "B2g", "relative_intensity": null, "raman_active": true, "kinetic_energy": "La 96%"}, {"frequency_cm-1": 148, "symmetry": "B2u (∥ b)", "relative_intensity": 13, "raman_active": false, "kinetic_energy": "Gd 76%, O 15%"}, {"frequency_cm-1": 149, "symmetry": "B1u (∥ c)", "relative_intensity": 4, "raman_active": false, "kinetic_energy": "Gd 89%"}, {"frequency_cm-1": 161, "symmetry": "B1g", "relative_intensity": null, "raman_active": true, "kinetic_energy": "O 55%, La 45%", "motion": "stretches La–O"}, {"frequency_cm-1": 172, "symmetry": "Au", "relative_intensity": null, "raman_active": false, "kinetic_energy": "Gd 95%"}, {"frequency_cm-1": 184, "symmetry": "B1u (∥ c)", "relative_intensity": 30, "raman_active": false, "kinetic_energy": "Gd 42%, O 42%, La 16%"}, {"frequency_cm-1": 188, "symmetry": "B3u (∥ a)", "relative_intensity": 13, "raman_active": false, "kinetic_energy": "Gd 51%, O 39%"}, {"frequency_cm-1": 194, "symmetry": "B2u (∥ b)", "relative_intensity": 5, "raman_active": false, "kinetic_energy": "Gd 76%, La 17%"}, {"frequency_cm-1": 205, "symmetry": "Ag", "relative_intensity": null, "raman_active": true, "kinetic_energy": "O 57%, La 43%", "motion": "stretches La–O"}, {"frequency_cm-1": 206, "symmetry": "B3u (∥ a)", "relative_intensity": 69, "raman_active": false, "kinetic_energy": "O 81%", "motion": "stretches La–O"}, {"frequency_cm-1": 219, "symmetry": "B1u (∥ c)", "relative_intensity": 16, "raman_active": false, "kinetic_energy": "Gd 43%, La 41%, O 16%"}, {"frequency_cm-1": 236, "symmetry": "B3g", "relative_intensity": null, "raman_active": true, "kinetic_energy": "O 74%, La 26%"}, {"frequency_cm-1": 242, "symmetry": "B3u (∥ a)", "relative_intensity": 0, "raman_active": false, "kinetic_energy": "Gd 36%, La 34%, O 30%"}, {"frequency_cm-1": 243, "symmetry": "B2g", "relative_intensity": null, "raman_active": true, "kinetic_energy": "O 96%", "motion": "stretches La–O"}, {"frequency_cm-1": 247, "symmetry": "Ag", "relative_intensity": null, "raman_active": true, "kinetic_energy": "O 98%", "motion": "stretches La–O"}, {"frequency_cm-1": 286, "symmetry": "Au", "relative_intensity": null, "raman_active": false, "kinetic_energy": "O 93%", "motion": "stretches La–O and Gd–O"}, {"frequency_cm-1": 287, "symmetry": "B1u (∥ c)", "relative_intensity": 6, "raman_active": false, "kinetic_energy": "O 91%"}, {"frequency_cm-1": 291, "symmetry": "B2u (∥ b)", "relative_intensity": 100, "raman_active": false, "kinetic_energy": "O 91%", "motion": "stretches La–O and Gd–O"}, {"frequency_cm-1": 302, "symmetry": "B2g", "relative_intensity": null, "raman_active": true, "kinetic_energy": "O 99%"}, {"frequency_cm-1": 316, "symmetry": "B1u (∥ c)", "relative_intensity": 86, "raman_active": false, "kinetic_energy": "O 92%", "motion": "stretches La–O"}, {"frequency_cm-1": 321, "symmetry": "B3u (∥ a)", "relative_intensity": 23, "raman_active": false, "kinetic_energy": "O 94%", "motion": "stretches La–O"}, {"frequency_cm-1": 335, "symmetry": "B1g", "relative_intensity": null, "raman_active": true, "kinetic_energy": "O 94%", "motion": "stretches La–O and Gd–O"}, {"frequency_cm-1": 343, "symmetry": "Au", "relative_intensity": null, "raman_active": false, "kinetic_energy": "O 97%", "motion": "stretches Gd–O"}, {"frequency_cm-1": 353, "symmetry": "Ag", "relative_intensity": null, "raman_active": true, "kinetic_energy": "O 100%", "motion": "stretches La–O"}, {"frequency_cm-1": 368, "symmetry": "B3g", "relative_intensity": null, "raman_active": true, "kinetic_energy": "O 100%", "motion": "stretches La–O"}, {"frequency_cm-1": 368, "symmetry": "B2g", "relative_intensity": null, "raman_active": true, "kinetic_energy": "O 99%", "motion": "stretches La–O"}, {"frequency_cm-1": 372, "symmetry": "B2u (∥ b)", "relative_intensity": 7, "raman_active": false, "kinetic_energy": "O 99%", "motion": "stretches Gd–O"}, {"frequency_cm-1": 390, "symmetry": "B2u (∥ b)", "relative_intensity": 0, "raman_active": false, "kinetic_energy": "O 96%", "motion": "stretches Gd–O"}, {"frequency_cm-1": 402, "symmetry": "B3u (∥ a)", "relative_intensity": 46, "raman_active": false, "kinetic_energy": "O 97%", "motion": "stretches Gd–O"}, {"frequency_cm-1": 412, "symmetry": "Ag", "relative_intensity": null, "raman_active": true, "kinetic_energy": "O 99%", "motion": "stretches La–O"}, {"frequency_cm-1": 413, "symmetry": "Au", "relative_intensity": null, "raman_active": false, "kinetic_energy": "O 98%", "motion": "stretches Gd–O"}, {"frequency_cm-1": 414, "symmetry": "B3g", "relative_intensity": null, "raman_active": true, "kinetic_energy": "O 100%", "motion": "stretches Gd–O"}, {"frequency_cm-1": 415, "symmetry": "B1u (∥ c)", "relative_intensity": 12, "raman_active": false, "kinetic_energy": "O 99%", "motion": "stretches Gd–O"}, {"frequency_cm-1": 454, "symmetry": "B1g", "relative_intensity": null, "raman_active": true, "kinetic_energy": "O 100%", "motion": "stretches Gd–O"}, {"frequency_cm-1": 463, "symmetry": "Ag", "relative_intensity": null, "raman_active": true, "kinetic_energy": "O 100%", "motion": "stretches Gd–O"}, {"frequency_cm-1": 468, "symmetry": "B3u (∥ a)", "relative_intensity": 15, "raman_active": false, "kinetic_energy": "O 94%", "motion": "stretches La–O"}, {"frequency_cm-1": 476, "symmetry": "B1u (∥ c)", "relative_intensity": 5, "raman_active": false, "kinetic_energy": "O 98%", "motion": "stretches La–O"}, {"frequency_cm-1": 491, "symmetry": "B2g", "relative_intensity": null, "raman_active": true, "kinetic_energy": "O 100%", "motion": "stretches La–O"}, {"frequency_cm-1": 535, "symmetry": "B1g", "relative_intensity": null, "raman_active": true, "kinetic_energy": "O 96%", "motion": "stretches Gd–O"}, {"frequency_cm-1": 594, "symmetry": "B3g", "relative_intensity": null, "raman_active": true, "kinetic_energy": "O 100%", "motion": "stretches Gd–O"}, {"frequency_cm-1": 597, "symmetry": "B2g", "relative_intensity": null, "raman_active": true, "kinetic_energy": "O 100%", "motion": "stretches Gd–O"}]}, "ground_state": {"method": "r²SCAN", "program": "dft", "energy_above_hull_meV_per_atom": 36, "magnetic_order": "antiferromagnetic", "kind_of_order_is_decided_in_this_method": false}, "notes_on_the_results": {"notes": ["The field's k-mesh was a little too coarse. So HSE06's response is corrected by half of the change that PBEsol shows from that mesh to a converged one, since HSE06's electronic permittivity changed by about that share in our tests. Uncorrected, the mean electronic permittivity is 4.04. In our tests HSE06's electronic permittivity was 5% below the measured one in MnO, and 7 to 25% below PBEsol+U's in four oxides.", "The second strongest line, at 316 cm⁻¹, is 86% as strong as the strongest, so a small error could make them change places.", "The Born charges, as means over directions and each element's atoms, are 4.10 for La, 4.03 for Gd and −2.71 for O. A line's dipole needn't follow from the mean Born charges, since their principal values run from −3.26 to −2.03 for O.", "The lowest vibration at Γ, at 14i cm⁻¹, is too near zero to tell whether the crystal would distort.", "The remaining notes are on the crystal's structure and ground state.", "Another structure of this formula, one built by analogy with a form of GdErO₃, in space group C2, lies 19 meV per atom below the crystal.", "The magnetic order is undecided, since the lowest states are too close to rank with confidence.", "The gap depends on the order: in r²SCAN and on the same k-points, another state, with a net moment of 3.5 μB per formula unit, has a gap that is 0.27 eV narrower."]}, "run_times": {"this_property": ["r²SCAN finite-difference Γ-point phonons with their ground state (20 atoms, 36 k-points, spin-polarised): 10 min on 16 vCPUs (AMD EPYC).", "r²SCAN single point with Berry-phase polarisation, 18 runs (20 atoms, 48 k-points, spin-polarised): 72 s to 2.1 min each on 16 vCPUs (AMD EPYC), summing to 31 min.", "HSE06 single point (20 atoms, 8 k-points, spin-polarised): 35 s on 16 vCPUs (AMD EPYC).", "HSE06 DFPT permittivity and Born charges with their ground state (20 atoms, 8 k-points, spin-polarised): 23 min on 16 vCPUs (AMD EPYC).", "PBEsol single point (20 atoms, 36 k-points, spin-polarised): 13 s on 4 vCPUs (AMD EPYC).", "PBEsol single point (20 atoms, 144 k-points, spin-polarised): 21 s on 16 vCPUs (AMD EPYC).", "PBEsol single point with band energies, 2 runs (20 atoms, 144 k-points, spin-polarised): 26 s (bands at 25 k-points) and 31 s (bands at 93 k-points) on 16 vCPUs (AMD EPYC).", "PBEsol DFPT permittivity and Born charges with their ground state, 2 runs (20 atoms, spin-polarised): 78 s (8 k-points) and 4.2 min (36 k-points, 144-point k-mesh for the field's response in a reduced basis) on 16 vCPUs (AMD EPYC).", "Together these used 19 vCPU-hours."]}}